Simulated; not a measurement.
{"material": "AlN with La on 8.33% of the cation sites, stress-free", "series": ["AlN with 4 X on cation sites, in a cell of 48 formula units, stress-free: the element X changes", "AlN with n La on cation sites, in a cell of 48 formula units, stress-free: the number n changes", "Wurtzites with 4 La on cation sites, in a cell of 48 formula units, stress-free: the host changes", "AlN with 4 La on cation sites, in a cell of 48 formula units, stress-free: the dopants' arrangement changes"], "method": "Plane-wave PAW DFT in our DFT code, with static nuclei, in a neutral periodic cell of 48 formula units, Al44La4N48. Structures were searched with the learned potential PET-MAD, which also proposed the steps, and relaxed on r²SCAN+rVV10's forces at the k-point (¼, ¼, ¼). Values in r²SCAN, PBEsol and LDA are each relaxed again in that functional, on its own lattice, and HSE06's are single points on the r²SCAN+rVV10 structures. Energies, gaps and charges are taken on four k-points that include Γ, after a search for lower electronic states, which also tries spin in the main method, and in the others if the gap is narrow. A gap is between the last filled and the first empty level there, a defect's included. The smooth cutoff is centred at 570 eV, or 510 eV in HSE06. The cell's size and c/a are free, and it keeps its hexagonal shape. The cations are in one fixed quasi-random arrangement. Coordinations are Hoppe's effective ones, with their weighted bond lengths. The dopants' and vacancies' sites aren't searched again in the reversed state, so it can differ in energy. Uniform reversal is a climbing elastic band on which the columns of atoms along c are held in step. The atoms are otherwise free. A barrier is its top over the starting state. That top wasn't tested for a second unstable direction, so a lower way may lie beside it. The polarisation is half the charge that a reversal moves along c, by Berry phases. Those phases, and the images' and the reversed state's energies, are at (¼, ¼, ¼). The steepest slope is the field along c at which the band's own path would run downhill throughout. Nothing is relaxed in a field, so it only estimates the intrinsic coercive field. Real films switch by nuclei and moving walls, at lower fields. The free path holds no atoms, and its barrier depends on the cell's size. It was searched with PET-MAD, on which its way between the saddles rests. The other methods have only the saddle that is highest in the main one.", "known_errors": ["The checks against measurements give mean differences, for r²SCAN+rVV10 unless another method is named. Our marks were set beforehand. A value's is in brackets, and changes between compositions or stresses have to be within 50% of their size, with 80% going the right way.", "The polarisation, against the remanent one of AlScN, AlBN, AlYN, AlGdN, GaScN and ZnMgO films: 7% off on 15 values (mark 10%); the changes are 37% off; 6 of 6 go the right way. This met our marks.", "The steepest slope of a uniform reversal's energy against its polarisation, in stress-free cells, against alloy films' coercive fields: 4.0 times as large on 9 values (mark 50%). This missed our marks. In clamped AlScN it's 6 times. Films switch by nuclei and moving walls.", "That slope's relative changes, against those of coercive fields: the changes are 39% off; 12 of 14 go the right way. This met our marks.", "Barriers have no measured values. Other dopants weren't checked, nor the effects of vacancies.", "VASP's r²SCAN+rVV10 differs by 1% on 6 barriers (of 228 meV per formula unit on average).", "In undoped crystals, on 24 barriers (of 409 meV per formula unit on average), the differences from the RPA are 3% for r²SCAN+rVV10, 4% for r²SCAN, 8% for PBEsol, 4% for LDA and 2% for HSE06.", "The free path is searched twice, the second time harder, and the lower sound one is kept. ", "Our DFT code warns that the Berry phases' mesh is coarse, but 2×2×4 k-points changed 7 polarisations by 0.2% at most.", "Another quasi-random arrangement of the dopants changed 12 uniform barriers by 4% on average, and 19 meV per formula unit at most."], "starting_state": {"r²SCAN+rVV10": {"a_A": 3.179, "c_A": 5.075, "c_over_a": 1.596, "mean_u": 0.3828, "least_and_most_buckling_of_a_column_A": [0.36, 0.69], "volume_per_cation_site_A3": 22.21, "by_element": {"Al": {"coordination": 4.0, "bond_A": 1.904, "bader_charge_e": 2.49}, "La": {"coordination": 4.1, "bond_A": 2.314, "bader_charge_e": 1.81}, "N": {"coordination": 3.7, "bond_A": 1.908, "bader_charge_e": -2.44}}}, "gap_eV": {"r²SCAN+rVV10": 3.4, "HSE06": 4.23}}, "uniform_reversal": {"by the layered hexagonal structure": {"motion": "Each buckled layer flattens, and buckles the other way.", "barrier_meV_per_formula_unit": {"r²SCAN+rVV10": 274.6, "r²SCAN": 282.6, "PBEsol": 227.6, "LDA": 230.0, "HSE06": 268.7}, "polarisation_uC_per_cm2": {"r²SCAN+rVV10": 127.3, "r²SCAN": 127.0, "PBEsol": 126.1, "LDA": 128.2}, "steepest_slope_as_a_field_there_and_back_MV_per_cm": {"r²SCAN+rVV10": [32.3, 31.9], "r²SCAN": [32.9, 32.5], "PBEsol": [27.8, 27.4], "LDA": [28.5, 28.0]}, "reversed_state's_energy_meV_per_formula_unit": {"r²SCAN+rVV10": 1.0, "r²SCAN": 1.0, "PBEsol": 0.9, "LDA": 1.0}, "r²SCAN+rVV10": {"anions'_mean_travel_against_the_cations_A": 1.189, "effective_charge_of_an_anion_over_that_travel_e": -2.97, "images": {"charge_switched_uC_per_cm2": [0.0, 7.2, 17.6, 32.4, 54.0, 84.6, 124.9, 168.1, 200.8, 222.2, 237.0, 247.4, 254.5], "energy_meV_per_formula_unit": [0.0, 17.0, 61.9, 125.8, 197.1, 254.5, 274.7, 254.0, 194.2, 124.6, 62.1, 17.8, 1.0], "largest_force_left_eV_per_A": 0.08}}, "top": {"r²SCAN+rVV10": {"a_A": 3.365, "c_A": 4.333, "c_over_a": 1.287, "mean_u": 0.4979, "least_and_most_buckling_of_a_column_A": [0.0, 0.02], "volume_per_cation_site_A3": 21.25, "by_element": {"Al": {"coordination": 4.3, "bond_A": 1.946, "bader_charge_e": 2.51}, "La": {"coordination": 4.9, "bond_A": 2.323, "bader_charge_e": 1.78}, "N": {"coordination": 4.0, "bond_A": 1.949, "bader_charge_e": -2.45}}}, "gap_eV": {"r²SCAN+rVV10": 2.87, "HSE06": 3.62}}}}, "lowest_free_path_found": {"search": "PET-MAD relaxed 10 paths, towards 1 reversed state. The one that was kept, by its r²SCAN+rVV10 top, began as the route by the layered hexagonal structure, taken by single columns. It has 22 high summits in PET-MAD, of which r²SCAN+rVV10 refined 1.", "barrier_meV_per_formula_unit": {"r²SCAN+rVV10": 55.9, "r²SCAN": 51.1, "PBEsol": 58.1, "LDA": 60.8, "HSE06": 52.2}, "r²SCAN+rVV10": {"barrier_eV_per_cell": 2.68, "barrier_over_the_lowest_uniform_one": 0.2, "columns_at_the_top": {"under a fifth of the way": 9, "on their way": 1, "over four fifths of the way": 14}}, "top": {"r²SCAN+rVV10": {"a_A": 3.176, "c_A": 5.206, "c_over_a": 1.639, "mean_u": 0.5271, "least_and_most_buckling_of_a_column_A": [-0.73, 0.74], "volume_per_cation_site_A3": 22.74, "by_element": {"Al": {"coordination": 3.9, "bond_A": 1.896, "bader_charge_e": 2.49}, "La": {"coordination": 4.2, "bond_A": 2.347, "bader_charge_e": 1.83}, "N": {"coordination": 3.7, "bond_A": 1.899, "bader_charge_e": -2.44}}}, "gap_eV": {"r²SCAN+rVV10": 3.24, "HSE06": 4.05}}}, "changes": {"from": "AlN, stress-free", "the barrier to uniform reversal by the layered hexagonal structure, in meV per formula unit": {"r²SCAN+rVV10": 48.4, "r²SCAN": 47.8, "PBEsol": 33.1, "LDA": 35.9, "HSE06": 45.1, "methods_agree_on_the_sign": "yes"}, "the barrier on the lowest free path found, in meV per formula unit": {"r²SCAN+rVV10": -39.1, "r²SCAN": -40.3, "PBEsol": -34.4, "LDA": -35.2, "HSE06": -39.8, "methods_agree_on_the_sign": "yes"}, "the polarisation that reverses by the layered hexagonal structure, in μC/cm²": {"r²SCAN+rVV10": -7.7, "r²SCAN": -7.7, "PBEsol": -7.7, "LDA": -7.8, "methods_agree_on_the_sign": "yes"}}, "r²SCAN+rVV10_structure_at_the_top_by_the_layered_hexagonal_structure": {"cell_A": [[10.096, 0.0, 0.0], [0.0, 11.658, 0.0], [0.0, 0.0, 8.665]], "fractional_positions": {"Al": "0.9962 0.0044 0.9704; 0.1618 0.2516 0.9715; 0.0028 0.1670 0.2193; 0.1568 0.4165 0.2077; 0.9922 0.0024 0.4725; 0.1612 0.2542 0.4715; 0.0011 0.1674 0.7229; 0.1523 0.4184 0.7361; 0.9943 0.5005 0.9716; 0.1570 0.7526 0.9707; 0.0031 0.6663 0.2193; 0.1548 0.9154 0.2068; 0.9925 0.4988 0.4718; 0.1552 0.7535 0.4740; 0.0004 0.6634 0.7246; 0.1549 0.9170 0.7363; 0.3281 0.0005 0.9714; 0.5062 0.2380 0.9828; 0.3288 0.1725 0.2041; 0.5180 0.4020 0.2117; 0.5115 0.2398 0.4551; 0.3299 0.1660 0.7386; 0.3202 0.5080 0.9777; 0.4959 0.7551 0.9554; 0.3234 0.6810 0.2061; 0.5006 0.9228 0.2041; 0.4997 0.7564 0.4919; 0.3201 0.6804 0.7382; 0.5069 0.9206 0.7377; 0.6740 0.9982 0.9701; 0.8364 0.2462 0.9705; 0.6760 0.1589 0.2169; 0.8414 0.4066 0.2161; 0.6774 0.9962 0.4717; 0.8363 0.2464 0.4704; 0.6738 0.1568 0.7233; 0.8407 0.4110 0.7249; 0.6778 0.4940 0.9678; 0.8401 0.7537 0.9593; 0.8409 0.9205 0.2185; 0.6840 0.4918 0.4719; 0.8434 0.7549 0.4853; 0.6743 0.6667 0.7240; 0.8377 0.9184 0.7245", "La": "0.3303 0.9998 0.4707; 0.4921 0.4088 0.7197; 0.3353 0.5034 0.4690; 0.6642 0.6718 0.2229", "N": "0.9983 0.0067 0.2147; 0.1634 0.2515 0.2125; 0.0031 0.1646 0.4734; 0.1401 0.4096 0.4670; 0.9980 0.0044 0.7263; 0.1663 0.2531 0.7278; 0.9999 0.1674 0.9667; 0.1566 0.4154 0.9763; 0.9950 0.5023 0.2153; 0.1592 0.7516 0.2128; 0.0003 0.6611 0.4758; 0.1336 0.9075 0.4680; 0.9949 0.4997 0.7257; 0.1558 0.7563 0.7297; 0.9970 0.6643 0.9662; 0.1571 0.9175 0.9740; 0.3285 0.0041 0.1952; 0.5049 0.2349 0.2104; 0.3333 0.2001 0.4684; 0.5376 0.3979 0.4404; 0.3254 0.9980 0.7460; 0.5045 0.2152 0.7227; 0.3302 0.1715 0.9714; 0.5021 0.4101 0.9889; 0.3260 0.5085 0.1969; 0.4718 0.7687 0.2152; 0.3280 0.7005 0.4761; 0.5294 0.9096 0.4742; 0.2968 0.5194 0.7479; 0.4961 0.7530 0.7295; 0.3278 0.6783 0.9683; 0.5039 0.9216 0.9647; 0.6717 0.9947 0.2122; 0.8390 0.2442 0.2218; 0.6743 0.1579 0.4639; 0.8397 0.4101 0.4706; 0.6746 0.9963 0.7280; 0.8333 0.2462 0.7172; 0.6752 0.1626 0.9742; 0.8397 0.4080 0.9681; 0.6801 0.4772 0.2064; 0.8616 0.7645 0.2235; 0.6665 0.6619 0.4974; 0.8361 0.9182 0.4739; 0.6907 0.5032 0.7288; 0.8406 0.7543 0.7182; 0.6696 0.6698 0.9477; 0.8372 0.9162 0.9674"}}, "run_times": ["one route's r²SCAN+rVV10 relaxations and elastic bands in our DFT code, with starts and steps from PET-MAD (96 atoms): 726 s on 4 vCPUs (AMD EPYC).", "a search for paths with PET-MAD, and its r²SCAN+rVV10 saddles in our DFT code (96 atoms): 2,621 s on 8 vCPUs (AMD EPYC).", "a search for paths with PET-MAD, and its r²SCAN+rVV10 saddles in our DFT code (96 atoms): 5,424 s on 16 vCPUs (AMD EPYC).", "r²SCAN+rVV10 single points in our DFT code, with a search for lower electronic states and Bader charges (96 atoms): 241 s on 16 vCPUs (Intel Xeon).", "the phases, bands and saddle relaxed again in r²SCAN, in our DFT code, with steps from PET-MAD (96 atoms): 311 s on 8 vCPUs (AMD EPYC).", "r²SCAN single points in our DFT code, with a search for lower electronic states (96 atoms): 63 s on 16 vCPUs (AMD EPYC).", "the phases, bands and saddle relaxed again in PBEsol, in our DFT code, with steps from PET-MAD (96 atoms): 465 s on 8 vCPUs (AMD EPYC).", "PBEsol single points in our DFT code, with a search for lower electronic states (96 atoms): 47 s on 16 vCPUs (AMD EPYC).", "the phases, bands and saddle relaxed again in LDA, in our DFT code, with steps from PET-MAD (96 atoms): 401 s on 8 vCPUs (AMD EPYC).", "LDA single points in our DFT code, with a search for lower electronic states (96 atoms): 39 s on 16 vCPUs (AMD EPYC).", "HSE06 single points in our DFT code, with a search for lower electronic states (96 atoms): 34 s on one H200.", "r²SCAN+rVV10 single points in our DFT code, with a search for lower electronic states and Berry phases (96 atoms): 111 s on 8 vCPUs (AMD EPYC).", "r²SCAN single points in our DFT code, with a search for lower electronic states and Berry phases (96 atoms): 86 s on 16 vCPUs (AMD EPYC).", "PBEsol single points in our DFT code, with a search for lower electronic states and Berry phases (96 atoms): 68 s on 16 vCPUs (AMD EPYC).", "LDA single points in our DFT code, with a search for lower electronic states and Berry phases (96 atoms): 44 s on 16 vCPUs (AMD EPYC)."]}